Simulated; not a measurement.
{"material": "Hf0.5Zr0.5O2 with Ga on 12.5% of the cation sites and compensating vacancies on 3.12% of the O sites, as a (111) film at +2% biaxial strain", "series": ["Hf0.5Zr0.5O2 with 2n Ga on cation sites and n anion vacancies, in a cell of 32 formula units, as a (111) film at +2% strain: the number n changes", "Hf0.5Zr0.5O2 with 4 X on cation sites and 2 anion vacancies, in a cell of 32 formula units, as a (111) film at +2% strain: the element X changes", "Hf0.5Zr0.5O2 with 4 Ga on cation sites and 2 anion vacancies, in a cell of 32 formula units, as a (111) film: the strain changes", "Fluorite oxides with 4 Ga on cation sites and 2 anion vacancies, in a cell of 32 formula units, as a (111) film at +2% strain: the host changes"], "method": "Plane-wave PAW DFT in our DFT code, with static nuclei, in a neutral periodic cell of 32 formula units, Hf14Zr14Ga4O62. Structures were searched with the learned potential PET-MAD, which also proposed the steps, and relaxed on r²SCAN+rVV10's forces at the k-point (¼, ¼, ¼). Values in r²SCAN, PBEsol and LDA are each relaxed again in that functional, on its own lattice, and HSE06's are single points on the r²SCAN+rVV10 structures. Energies, gaps and charges are taken on four k-points that include Γ, after a search for lower electronic states, which also tries spin in the main method, and in the others if the gap is narrow. A gap is between the last filled and the first empty level there, a defect's included. The smooth cutoff is centred at 570 eV, or 510 eV in HSE06. The film is a bulk cell with no surfaces, whose plane is held at this strain from the same composition's stress-free polar phase (positive is tensile). It can stretch and shear out of that plane. The polar phase's long axis is a, its polar and spacer layers alternate along b, and its polar axis is c. Space groups are those of the pure oxides. The starting state was tested for a plateau by relaxing its atoms further, towards 0.001 eV/Å, and then its cell if they moved, and any fall of over 0.5 meV per formula unit was kept. The reversed states and any minimum on a route weren't tested so. The cations are in one fixed quasi-random arrangement. Coordinations are Hoppe's effective ones, with their weighted bond lengths. The dopants' and vacancies' sites aren't searched again in the reversed state, so it can differ in energy. Uniform reversal is a climbing elastic band on which the rows of anions along c are held in step, as is the ions' net shift along a and b. The atoms are otherwise free. A barrier is its top over the starting state. That top wasn't tested for a second unstable direction, so a lower way may lie beside it. The polarisation is half the charge that a reversal moves along c, by Berry phases. Those phases, and the images' and the reversed state's energies, are at (¼, ¼, ¼). The steepest slope is the field along c at which the band's own path would run downhill throughout. Nothing is relaxed in a field, so it only estimates the intrinsic coercive field. Real films switch by nuclei and moving walls, at lower fields. The free path holds no atoms, and its barrier depends on the cell's size. It was searched with PET-MAD, on which its way between the saddles rests. The other methods have only the saddle that is highest in the main one.", "known_errors": ["The checks against measurements give mean differences, for r²SCAN+rVV10 unless another method is named. Our marks were set beforehand. A value's is in brackets, and changes between compositions or stresses have to be within 50% of their size, with 80% going the right way.", "The polarisation by the tetragonal route, against spontaneous ones inferred from Y-doped HfO2 films: 12% off on 3 values (mark 20%). This met our marks.", "That polarisation, against √3 times the remanent one of (111) HfO2 films with Ce, Y or Zr: 2.1 times as large on 5 values (mark 20%); the changes are 46% off; 2 of 2 go the right way. This missed our marks. A remanent value counts only the part of a film that is polar and switches.", "The steepest slope of a uniform reversal's energy against its polarisation, on the route where it's least, against the coercive fields along c of (111) HfO2 films with Ce, Y or Zr: 7.7 times as large on 5 values (mark 50%). This missed our marks. Films switch by nuclei and moving walls.", "Barriers have no measured values. Other dopants weren't checked, nor the effects of vacancies or strain.", "VASP's r²SCAN+rVV10 differs by 4% on 22 barriers (of 74 meV per formula unit on average).", "In undoped crystals, on 24 barriers (of 106 meV per formula unit on average), the differences from the RPA are 5% for r²SCAN+rVV10, 7% for r²SCAN, 5% for PBEsol, 9% for LDA and 12% for HSE06.", "The free path is searched twice, the second time harder, and the lower sound one is kept. ", "Our DFT code warns that the Berry phases' mesh is coarse, but 2×2×4 k-points changed 15 polarisations by 0.3% at most.", "Another quasi-random arrangement of the dopants changed 48 uniform barriers by 11% on average, and 37 meV per formula unit at most."], "doubts": ["Some of these results are doubtful; see the notes after them."], "starting_state": {"r²SCAN+rVV10": {"a_b_c_A": [5.279, 5.035, 5.119], "angles_deg": [91.4, 91.3, 91.8], "volume_per_cation_site_A3": 33.98, "by_element": {"Ga": {"coordination": 5.0, "bond_A": 1.959, "bader_charge_e": 2.0}, "Hf": {"coordination": 6.2, "bond_A": 2.118, "bader_charge_e": 2.72}, "Zr": {"coordination": 6.3, "bond_A": 2.134, "bader_charge_e": 2.68}, "O": {"coordination": 3.1, "bond_A": 2.104, "bader_charge_e": -1.35}}, "mean_anion_shifts_from_fluorite_A": {"tetragonal_along_a": 0.381, "polar_along_c": 0.155, "antipolar_along_c": 0.212}, "mean_stress_in_the_plane_GPa": 4.6}, "gap_eV": {"r²SCAN+rVV10": 4.1, "HSE06": 5.24}}, "uniform_reversal": {"by the tetragonal structure": {"motion": "The threefold oxygens go back through their fluorite sites, and the same layers end polar.", "no_band_to_a_reversed_state": "In r²SCAN+rVV10 the reversed state relaxed to a structure nearer to the tetragonal phase. It ended 0.32 Å rms from the pure tetragonal phase, with 2 atoms over 0.7 Å from its sites, and 13% of the way to the monoclinic phase.", "r²SCAN+rVV10": {"tetragonal_minimum": "a distorted one, in which only 43% of the Hf and Zr that could have eight bonds keep them", "anions'_mean_travel_against_the_cations_A": 0.153, "effective_charge_of_an_anion_over_that_travel_e": -1.96, "images": {"charge_switched_uC_per_cm2": [0.0, 4.3, 9.2, 15.5, 19.8, 23.8, 27.4], "largest_force_left_eV_per_A": 0.04}}, "top": {"r²SCAN+rVV10": {"a_b_c_A": [5.259, 5.053, 5.108], "angles_deg": [91.3, 91.7, 91.8], "volume_per_cation_site_A3": 33.9, "by_element": {"Ga": {"coordination": 4.5, "bond_A": 1.927, "bader_charge_e": 2.0}, "Hf": {"coordination": 6.0, "bond_A": 2.112, "bader_charge_e": 2.72}, "Zr": {"coordination": 6.2, "bond_A": 2.133, "bader_charge_e": 2.69}, "O": {"coordination": 3.0, "bond_A": 2.096, "bader_charge_e": -1.35}}, "mean_anion_shifts_from_fluorite_A": {"tetragonal_along_a": 0.355, "polar_along_c": 0.066, "antipolar_along_c": 0.126}, "mean_stress_in_the_plane_GPa": 3.9}, "gap_eV": {"r²SCAN+rVV10": 4.1, "HSE06": 5.23}}}, "with the layers changing roles": {"motion": "The spacer layers turn polar as the polar ones turn into spacers. Halfway is the Pbcn structure, or the tetragonal one where the antipolar shift vanishes.", "no_band_to_a_reversed_state": "In r²SCAN+rVV10 the reversed state relaxed to a structure nearer to the tetragonal phase. It ended 0.32 Å rms from the pure tetragonal phase, with 2 atoms over 0.7 Å from its sites, and 13% of the way to the monoclinic phase."}, "across the cation planes": {"motion": "The threefold oxygens go on through a plane of cations, by the Pbcm structure. That moves charge the opposite way to the other two routes.", "polarisation_uC_per_cm2": {"r²SCAN+rVV10": 81.9, "PBEsol": 81.4, "LDA": 81.1}, "steepest_slope_as_a_field_there_and_back_MV_per_cm": {"r²SCAN+rVV10": [13.3, 11.2], "PBEsol": [13.1, 10.9], "LDA": [13.4, 11.1]}, "r²SCAN+rVV10": {"polarisation_normal_to_the_film_uC_per_cm2": 46.2, "anions'_mean_travel_against_the_cations_A": 0.889, "effective_charge_of_an_anion_over_that_travel_e": -2.02, "images": {"charge_switched_uC_per_cm2": [0.0, 5.9, 14.3, 25.1, 37.3, 51.3, 66.8, 83.6, 99.4, 114.4, 128.4, 141.9, 154.4, 163.8], "largest_force_left_eV_per_A": 0.06}}, "top": {"r²SCAN+rVV10": {"a_b_c_A": [5.283, 4.973, 5.094], "angles_deg": [92.4, 91.6, 92.4], "volume_per_cation_site_A3": 33.38, "by_element": {"Ga": {"coordination": 4.7, "bond_A": 1.954, "bader_charge_e": 1.98}, "Hf": {"coordination": 6.3, "bond_A": 2.127, "bader_charge_e": 2.71}, "Zr": {"coordination": 6.0, "bond_A": 2.128, "bader_charge_e": 2.67}, "O": {"coordination": 3.1, "bond_A": 2.096, "bader_charge_e": -1.34}}, "mean_anion_shifts_from_fluorite_A": {"tetragonal_along_a": 0.373, "polar_along_c": 0.604, "antipolar_along_c": 0.612}, "mean_stress_in_the_plane_GPa": 5.2}, "gap_eV": {"r²SCAN+rVV10": 4.06, "HSE06": 5.14}}}}, "lowest_free_path_found": {"search": "PET-MAD relaxed 2 paths, towards 1 reversed state. The one that was kept, by its r²SCAN+rVV10 top, began as the route across the cation planes, taken by single rows of oxygen. It has 8 high summits in PET-MAD, of which r²SCAN+rVV10 refined 1.", "r²SCAN+rVV10": {"barrier_eV_per_cell": 1.88, "barrier_over_the_lowest_uniform_one": 0.42, "rows_of_oxygen_at_the_top": {"under a fifth of the way": 1, "on their way": 5, "over four fifths of the way": 2}}, "top": {"r²SCAN+rVV10": {"a_b_c_A": [5.23, 5.034, 5.101], "angles_deg": [91.6, 92.1, 92.4], "volume_per_cation_site_A3": 33.51, "by_element": {"Ga": {"coordination": 4.6, "bond_A": 1.95, "bader_charge_e": 1.99}, "Hf": {"coordination": 6.5, "bond_A": 2.124, "bader_charge_e": 2.72}, "Zr": {"coordination": 6.5, "bond_A": 2.142, "bader_charge_e": 2.68}, "O": {"coordination": 3.2, "bond_A": 2.109, "bader_charge_e": -1.35}}, "mean_anion_shifts_from_fluorite_A": {"tetragonal_along_a": 0.326, "polar_along_c": 0.681, "antipolar_along_c": 0.682}, "mean_stress_in_the_plane_GPa": 2.8}, "gap_eV": {"r²SCAN+rVV10": 4.19, "HSE06": 5.32}}}, "r²SCAN+rVV10_structure_at_the_top_across_the_cation_planes": {"cell_A": [[10.561, -0.286, -0.14], [-0.152, 9.944, -0.14], [-0.152, -0.286, 10.183]], "fractional_positions": {"Ga": "0.9870 0.0364 0.9589; 0.2277 0.4791 0.2862; 0.5400 0.4956 0.4347; 0.5075 0.7199 0.7126", "Hf": "0.0147 0.0092 0.4538; 0.9764 0.2401 0.7101; 0.0065 0.5115 0.4668; 0.9895 0.7300 0.2209; 0.2720 0.2479 0.4814; 0.2639 0.7409 0.4642; 0.4811 0.2400 0.2129; 0.4864 0.2442 0.7144; 0.5203 0.5153 0.9658; 0.4839 0.7305 0.2406; 0.7243 0.0038 0.7112; 0.7617 0.2426 0.9769; 0.7646 0.2348 0.4756; 0.7732 0.7496 0.9807", "Zr": "0.9852 0.2323 0.2100; 0.0180 0.5116 0.9588; 0.9856 0.7423 0.7216; 0.2308 0.0090 0.2328; 0.2325 0.0416 0.7223; 0.2614 0.2530 0.9924; 0.2347 0.5176 0.7179; 0.2705 0.7160 0.9882; 0.5005 0.0109 0.9553; 0.5125 0.0137 0.4628; 0.7274 0.0078 0.2023; 0.7378 0.5090 0.2168; 0.7312 0.5110 0.7312; 0.7628 0.7343 0.4894", "O": "0.1148 0.1208 0.0846; 0.1247 0.1602 0.3425; 0.1200 0.1467 0.5885; 0.1126 0.1453 0.8414; 0.0528 0.4206 0.2473; 0.1911 0.4268 0.4707; 0.0505 0.4262 0.7358; 0.1977 0.4291 0.9462; 0.1134 0.6526 0.0907; 0.1230 0.6461 0.3464; 0.1142 0.6413 0.5929; 0.1311 0.6572 0.8434; 0.0464 0.9225 0.2490; 0.1965 0.9268 0.4477; 0.1058 0.8974 0.7047; 0.3385 0.8835 0.9082; 0.3663 0.0919 0.0969; 0.3740 0.1148 0.3481; 0.3754 0.0955 0.5930; 0.3711 0.1373 0.8489; 0.2944 0.3228 0.2137; 0.4502 0.3421 0.4881; 0.3006 0.3244 0.6912; 0.4416 0.3334 0.0107; 0.3960 0.6154 0.0924; 0.3695 0.5885 0.3541; 0.3504 0.6703 0.6264; 0.3784 0.6004 0.8497; 0.2999 0.8237 0.2137; 0.4410 0.8270 0.4430; 0.6148 0.1510 0.0922; 0.6230 0.1420 0.3435; 0.6213 0.1498 0.5974; 0.6162 0.1452 0.8442; 0.5545 0.4263 0.2286; 0.7033 0.4147 0.4351; 0.5480 0.4263 0.7561; 0.6967 0.4257 0.9599; 0.6315 0.6470 0.0964; 0.6291 0.6499 0.3482; 0.6123 0.6203 0.5913; 0.6278 0.6607 0.8468; 0.5487 0.9146 0.2040; 0.6840 0.9163 0.4952; 0.5403 0.9064 0.7262; 0.6720 0.9173 0.9753; 0.8639 0.0951 0.0847; 0.8699 0.1063 0.3396; 0.8716 0.0887 0.5905; 0.8629 0.1084 0.8383; 0.8051 0.3226 0.1922; 0.9435 0.3230 0.5004; 0.7969 0.3248 0.7091; 0.9486 0.3229 0.9847; 0.8768 0.6000 0.0932; 0.8751 0.6103 0.3480; 0.8679 0.5923 0.5994; 0.8753 0.6087 0.8505; 0.8093 0.8289 0.2012; 0.9394 0.8295 0.5035; 0.8039 0.8259 0.7266; 0.9537 0.8526 0.9599"}}, "notes_on_the_results": {"doubts": ["The cell that is listed as the polar phase is strongly distorted, and lies 35% of the way to the tetragonal phase. The other energies count from it.", "In r²SCAN, the reversed state of the route across the cation planes distorted past our own limits for counting it as that phase, or changed its variant. It ended 0.33 Å rms from the pure polar phase, with 4 atoms over 0.7 Å from its sites, and 42% of the way to the Pbcn phase.", "On the route across the cation planes, in r²SCAN+rVV10, PBEsol and LDA, an atom ends on another site than its own, as when it fills a vacancy. That hop is part of the route's energies and of the charge that it moves."]}, "run_times": ["tighter r²SCAN+rVV10 relaxations of the phases in our DFT code, 6 runs (94 atoms): 56 to 101 s each on 8 vCPUs (AMD EPYC, AMD EPYC 9755).", "one route's r²SCAN+rVV10 relaxations and elastic bands in our DFT code, with starts and steps from PET-MAD, 3 runs (94 atoms): 436 to 1,181 s each on 8 vCPUs (AMD EPYC 9755).", "a search for paths with PET-MAD, and its r²SCAN+rVV10 saddles in our DFT code, 2 runs (94 atoms): 980 to 1,278 s each on 16 vCPUs (AMD EPYC 9755).", "r²SCAN+rVV10 single points in our DFT code, with a search for lower electronic states and Bader charges (94 atoms): 1,948 s on 8 vCPUs (AMD EPYC 9755).", "the phases, bands and saddle relaxed again in r²SCAN, in our DFT code, with steps from PET-MAD (94 atoms): 689 s on 8 vCPUs (AMD EPYC 9755).", "tighter r²SCAN relaxations of the phases in our DFT code (94 atoms): 217 s on 8 vCPUs (AMD EPYC 9755).", "r²SCAN single points in our DFT code, with a search for lower electronic states (94 atoms): 424 s on 8 vCPUs (AMD EPYC 9755).", "the phases, bands and saddle relaxed again in PBEsol, in our DFT code, with steps from PET-MAD (94 atoms): 669 s on 8 vCPUs (AMD EPYC 9755).", "tighter PBEsol relaxations of the phases in our DFT code (94 atoms): 322 s on 8 vCPUs (AMD EPYC 9755).", "PBEsol single points in our DFT code, with a search for lower electronic states (94 atoms): 197 s on 8 vCPUs (AMD EPYC 9755).", "the phases, bands and saddle relaxed again in LDA, in our DFT code, with steps from PET-MAD (94 atoms): 812 s on 8 vCPUs (AMD EPYC 9755).", "tighter LDA relaxations of the phases in our DFT code (94 atoms): 267 s on 8 vCPUs (AMD EPYC 9755).", "LDA single points in our DFT code, with a search for lower electronic states (94 atoms): 158 s on 8 vCPUs (AMD EPYC 9755).", "HSE06 single points in our DFT code, with a search for lower electronic states (94 atoms): 64 s on one H100.", "r²SCAN+rVV10 single points in our DFT code, with a search for lower electronic states and Berry phases (94 atoms): 1,432 s on 8 vCPUs (AMD EPYC 9755).", "PBEsol single points in our DFT code, with a search for lower electronic states and Berry phases (94 atoms): 265 s on 8 vCPUs (AMD EPYC 9755).", "LDA single points in our DFT code, with a search for lower electronic states and Berry phases (94 atoms): 219 s on 8 vCPUs (AMD EPYC 9755)."]}